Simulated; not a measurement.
{"formula": "MgSe", "space_group": "Fm-3m", "property": "point defect", "of": {"defect": "Li on Mg's site"}, "method": {"name": "HSE06 supercell at one k-point, with the atoms held where r²SCAN left them after a search in PBEsol, and corrected for its size", "program": "VASP 6.6.1, with our DFT code for the band gap and the permittivities, and pydefect 0.10.1 for the correction", "known_error": "Only two deep acceptors' levels were checked, which were 0.06 and 0.13 eV deeper than measured; it binds localised holes less deeply than our study in r²SCAN, by up to 2 eV in the widest gaps."}, "notes": ["Charges from +1 to −1 were calculated, in a supercell of 54 atoms whose images lie 11.6 Å apart. There, at one mean-value k-point, away from Γ, VASP relaxed seven defect structures with PBEsol, and then, with r²SCAN, the best at each charge that the defect held. A relaxation stops, often at its first step in the second functional, once it is predicted to gain under 4 meV more in the first or 8 meV in the second, and that gain is counted. One that runs out of steps may have up to 50 meV left. The size correction (after Kumagai and Oba) uses a static permittivity of 17.2.", "Only the nearest neighbours are listed, so longer bonds may be left out.", "The remaining notes are on the crystal's structure and ground state.", "A real form can lie above another if it is made at high pressure or temperature. DFT can also misrank two forms, as r²SCAN puts rutile above anatase, and hcp Co above bcc.", "The gap in r²SCAN is typically 20 to 30% too narrow, by our tests."], "caution": "Some of these results are doubtful; see the notes after them.", "structure": {"cell": {"a": 5.473}, "sites": [["Mg", "4a", 0, 0, 0], ["Se", "4b", 0.5, 0.5, 0.5]], "relaxed_in": "r²SCAN", "starting_structure": "a measured one from the Crystallography Open Database"}, "values": {"host_band_gap_eV": 2.66, "stable_charges": [0, -1], "further_charges_may_be_stable": true, "transition_levels": [{"charges": "0/-1", "above_valence_band_eV": 0.06, "below_conduction_band_eV": 2.6, "kind": "shallow acceptor"}]}, "ground_state": {"method": "r²SCAN", "program": "our DFT code", "energy_above_hull_meV_per_atom": 11, "magnetic_order": "none"}, "notes_on_the_results": {"notes": ["VASP then ran HSE06 on two of the defect's structures and on the perfect cell, with the atoms held. Those are the states that were stable in r²SCAN or might become so, and the hybrid hasn't tested any other charge. The valence-band top is the perfect cell's highest level, moved by r²SCAN's step from its k-point to the true top, and the gap of 2.7 eV is HSE06's by our DFT code.", "As the Fermi level rises through the gap, the defect's charge goes from 0 to −1. (0/−1) is shallow: no deeper state of its hole was found, and a hydrogen-like model with a calculated band mass of 1.2 free-electron masses binds it by roughly 0.057 eV. No positive state was found to be stable in the gap (but no starting structure put a second hole into the first one's distortion).", "Counting from the valence-band top, the study from r²SCAN's energies, in the same gap, has (0/−1) at 0.29 eV. That study's energy at a charge of 0 isn't plain r²SCAN's, whose self-interaction tends to spread a carrier. The trapped hole's energy is taken from its orbital, as calculated in the same structure without that carrier.", "At a charge of −1, it has 6 Se at 2.76 to 2.79 Å, where Mg had 6 Se at 2.74 Å.", "A shallow level's depth isn't the hybrid's own, since the model takes its mass and permittivity from the study in r²SCAN. HSE06 often makes so wide a gap too narrow, by a few tenths of an eV or, in the widest, by over 2 eV, so levels may lie further from one edge or both than is given, and one just inside the true gap may be missed.", "The remaining notes are on the crystal's structure and ground state.", "The crystal lies 11 meV per atom above another structure of this formula, one from the Materials Project in space group P6_3mc."]}, "run_times": {"this_property": ["Our DFT code, r²SCAN single point (2 atoms, 6×6×6 k-mesh): 4 s on 4 vCPUs (AMD EPYC).", "Our DFT code, HSE06 single point with band energies (2 atoms, 6×6×6 k-mesh, bands at 1 k-point): 6 s on 16 vCPUs (AMD EPYC).", "Our DFT code, r²SCAN single point with band energies (2 atoms, 432 k-points, bands at 4 k-points): 6 s on 4 vCPUs (AMD EPYC).", "Our DFT code, r²SCAN DFPT Γ-point phonons, permittivity and Born charges with their ground state (2 atoms, 6×6×6 k-mesh, further k-points of its own for the field's response): 9 s on 4 vCPUs (Intel Xeon).", "pydefect, finite-size charge corrections, 13 runs: 2 to 4 s each on 4 vCPUs, summing to 36 s.", "Its runs, timed or not, include those on the perfect crystal, and the semilocal search for the defect's structures."]}}